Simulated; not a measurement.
{"material": "amorphous SiO₂/largely crystalline HfO₂ with an oxide layer of 75% Sc and 25% Nb", "family": "dipole layers between amorphous silica and largely crystalline hafnia", "design": {"dopant": "Sc", "codopant": "Nb", "share": 25}, "added_cations_1e14_per_cm2": {"Nb": 1.81, "Sc": 5.44}, "method": "Learned potentials made this structure. NEP89 quenched the two films, and PET-MAD relaxed them, and then, with every mass set to 25 u, melted the middle of the stack at 5000 K, held it at 3200 K for 4.5 ps, cooled it to 1400 K in 9 ps and then to 100 K, and relaxed it. r²SCAN at 500 eV (PAW, Γ point, dipole correction) then relaxed it for up to 12 steps, towards 0.12 eV/Å. Atoms tagged 0 stayed where the potentials put them, and those tagged 2 moved as one body. The undoped stacks' and crystalline oxides' values were calculated beforehand in the DFT code, with the same PAW files. A threshold shift is the vacuum step of a blank, which is the same stack with a layer of HfO₂, less this stack's.", "check_against_measurements": "This method missed its check: for six elements, differences between mean shifts were 0.32 V off, where 0.25 was allowed and predicting no change gives 0.44. That supports a large change's direction, and not its size. The other quantities are unchecked. No measured shift was compared for Nb. Measured with Sc alone, in other stacks: −0.05 V for a whole film of its oxide, with fixed charge taken out (Adachi et al., ECS Transactions 11(4), 157, 2007).", "limits": "There is no silicon channel, gate metal or fixed charge, and the layer was put at the interface by hand. The potentials have no explicit long-range electrostatics. PET-MAD's energies favour large dipoles more than r²SCAN's do, so it probably exaggerates differences between layers. The slab's free faces can set its gap. The melt's height is fixed by an assumed volume for each oxide, which the added thickness mostly repeats.", "note": "This is one small glass. Its step scatters from glass to glass by 0.6 to 1.2 V, depending on the layer, so only the mean of many is a prediction. A state's shares are as the DFT code divides it among the atoms, and another division would give other shares.", "zero_of_the_shifts": "The blank only adds HfO₂ to HfO₂, which should shift nothing, yet its vacuum step lies 0.26 ± 0.05 V from that of the stack with no layer, for an unknown cause. So the zero of these shifts is unsure by about that much, and those from the blank were mostly more negative than the measured ones. This layer's mean shift is negative from the blank and positive from the stack with no layer, so the calculation doesn't show which way it moves a threshold.", "threshold_shift_of_all_cells_V": {"mean": -0.209, "standard_error": 0.058, "cells": 128, "mean_from_the_stack_with_no_layer": 0.055}, "r2SCAN": {"vacuum_step_hafnia_less_silica_eV": -1.336, "slab_gap_eV": 4.016, "highest_filled_state_shares": {"O": 0.94, "Si": 0.0, "Hf": 0.03, "Nb": 0.01, "Sc": 0.03}, "lowest_empty_state_shares": {"O": 0.3, "Si": 0.0, "Hf": 0.08, "Nb": 0.38, "Sc": 0.23}, "threshold_shift_V": -0.047, "largest_force_left_eV_per_angstrom": 0.054, "dopants": {"Nb": {"effective_coordination_number": 4.04, "oxygen_bond_angstrom": 1.872, "share_of_its_oxygens_on_Si": 0.11, "share_of_its_oxygens_on_Hf": 0.33}, "Sc": {"effective_coordination_number": 4.84, "oxygen_bond_angstrom": 2.063, "share_of_its_oxygens_on_Si": 0.2, "share_of_its_oxygens_on_Hf": 0.6}}, "Si_O_Si_bridges": 44, "oxygens_on_one_Si": 8, "O_O_bonds": 0}, "structure_from_the_learned_potentials": {"cell_angstrom": [10.5, 10.5, 29.0], "elements": "O O O O O O O O Si O Si O O O Si O Si O O Si O Si O O Si Si Si O O O Si O O O Si O Si O O O Si O O O O O O O O Si Si Si Si O Si O O O O Si O O Si O Si O Si O O O Si Si Hf O O Hf Hf O O O O Hf O O O O O Hf O Hf O O O O Hf O O Hf O Hf O Hf O O O O O O Hf O O O O Hf Hf Hf O Hf O O Hf O O O Hf O Hf O O O Hf Hf O O Hf O Hf O O O Hf O Hf O Nb O Sc O O O Sc O O O Sc O O O Sc Sc O O O O Sc Nb", "tags": "0010101011011011001010000001111001010101011010001010001011110011101010112121222212122121111211212112121222112222121121221121221221221121111212111111111111111111111111", "positions_angstrom": [[5.346, 7.885, 5.506], [6.791, 5.822, 5.907], [5.864, 0.224, 9.976], [0.037, 2.566, 6.722], [8.622, 5.898, 12.244], [3.437, 4.273, 8.141], [6.968, 3.895, 12.291], [1.665, 0.792, 5.754], [3.639, 9.031, 11.18], [7.272, 2.277, 10.191], [1.586, 2.216, 6.516], [7.357, 5.137, 9.967], [10.254, 10.484, 12.405], [2.336, 8.826, 7.252], [7.35, 0.777, 9.532], [1.815, 3.496, 9.979], [7.77, 0.373, 6.355], [4.191, 5.452, 5.882], [6.074, 6.338, 11.875], [1.474, 7.513, 7.729], [5.341, 1.879, 11.97], [8.383, 5.905, 6.176], [7.542, 0.557, 7.95], [5.347, 9.317, 7.702], [9.937, 8.491, 5.966], [5.214, 8.133, 8.817], [2.143, 9.734, 5.891], [9.371, 7.382, 16.603], [4.94, 8.649, 12.074], [3.885, 8.367, 9.719], [10.041, 0.418, 10.851], [5.153, 6.782, 7.902], [8.458, 3.424, 8.041], [2.637, 2.838, 14.556], [2.932, 2.97, 8.956], [3.505, 0.141, 11.11], [5.375, 6.476, 6.305], [7.713, 8.343, 12.202], [8.534, 5.994, 7.801], [2.105, 8.534, 11.613], [9.028, 3.075, 6.543], [7.869, 1.427, 12.594], [9.874, 4.548, 9.857], [8.937, 9.77, 6.056], [10.11, 7.783, 11.136], [9.098, 7.178, 5.429], [3.725, 9.862, 5.45], [1.899, 6.135, 6.949], [8.594, 0.02, 10.234], [8.52, 4.809, 8.912], [6.287, 7.908, 11.528], [2.922, 4.879, 6.71], [5.168, 9.394, 6.074], [10.449, 7.977, 7.42], [6.833, 2.226, 16.427], [0.84, 8.941, 5.187], [6.42, 8.053, 9.902], [10.32, 1.999, 10.646], [8.036, 1.84, 15.506], [0.368, 3.539, 10.701], [6.382, 10.398, 5.641], [2.355, 1.893, 7.902], [0.906, 8.415, 10.435], [4.166, 2.279, 9.693], [6.892, 2.364, 11.805], [8.192, 1.866, 5.847], [4.706, 1.144, 10.688], [2.261, 3.598, 5.918], [1.469, 7.388, 9.334], [8.988, 4.465, 5.692], [9.079, 7.448, 12.336], [7.259, 5.282, 11.579], [3.885, 2.431, 23.388], [6.6, 9.383, 18.146], [2.596, 4.184, 23.758], [5.402, 0.596, 18.48], [1.22, 4.183, 22.288], [0.097, 9.433, 21.991], [7.877, 5.926, 21.797], [7.872, 9.428, 21.797], [3.974, 0.667, 19.953], [3.882, 9.431, 23.389], [2.471, 0.628, 16.411], [5.35, 5.932, 21.99], [5.036, 7.681, 23.809], [6.723, 7.742, 20.162], [2.623, 9.431, 21.805], [3.459, 2.291, 16.344], [1.66, 5.79, 18.026], [5.243, 7.791, 18.244], [10.448, 2.269, 14.188], [7.841, 7.68, 23.749], [7.724, 9.642, 15.041], [5.377, 1.402, 16.231], [1.219, 7.684, 22.29], [9.186, 10.008, 17.816], [2.591, 0.681, 23.76], [2.759, 9.497, 19.704], [4.04, 9.605, 17.996], [3.887, 5.931, 23.386], [0.667, 4.033, 12.232], [6.471, 4.182, 22.283], [3.95, 7.806, 19.825], [10.282, 7.684, 23.813], [5.038, 4.182, 23.81], [2.593, 7.684, 23.761], [1.396, 7.559, 16.336], [1.534, 4.169, 20.15], [9.13, 9.431, 23.381], [2.627, 5.935, 21.804], [0.1, 2.433, 21.992], [5.346, 9.433, 21.993], [9.665, 5.552, 18.694], [9.132, 2.432, 23.381], [2.695, 9.182, 16.299], [0.317, 7.373, 18.329], [5.033, 0.682, 23.812], [2.941, 2.553, 19.726], [7.84, 0.684, 23.746], [10.28, 0.682, 23.81], [2.84, 5.87, 19.747], [6.666, 0.676, 20.158], [7.843, 4.184, 23.759], [9.213, 7.858, 19.524], [6.463, 0.683, 22.28], [7.874, 2.44, 21.798], [8.03, 9.467, 19.639], [0.103, 5.934, 21.997], [10.285, 4.18, 23.812], [1.482, 0.755, 20.119], [1.217, 0.683, 22.288], [9.132, 5.93, 23.384], [9.711, 2.614, 18.553], [0.104, 4.428, 15.833], [6.466, 7.683, 22.28], [1.416, 7.547, 20.108], [5.364, 4.437, 18.104], [2.606, 9.244, 14.348], [4.139, 6.036, 18.155], [2.625, 2.429, 21.806], [7.959, 6.091, 19.607], [5.348, 2.433, 21.992], [8.117, 2.26, 19.683], [9.253, 0.586, 20.038], [9.047, 9.197, 16.116], [0.59, 9.943, 9.998], [0.391, 4.098, 17.921], [6.625, 6.183, 18.114], [10.42, 10.004, 15.151], [9.973, 7.651, 13.693], [0.17, 6.391, 15.226], [7.142, 1.702, 17.992], [6.594, 3.79, 16.665], [1.87, 5.617, 14.524], [0.94, 9.254, 13.503], [7.076, 4.14, 19.868], [4.2, 7.732, 16.364], [1.907, 2.633, 17.94], [3.049, 6.044, 16.262], [8.956, 0.914, 14.068], [4.501, 2.459, 18.288], [3.966, 4.285, 16.485], [4.122, 4.26, 19.911], [1.343, 9.328, 18.201], [0.205, 0.788, 18.581], [1.066, 3.675, 14.132]]}, "structure_after_r2SCAN": {"cell_angstrom": [10.5, 10.5, 29.0], "elements": "O O O O O O O O Si O Si O O O Si O Si O O Si O Si O O Si Si Si O O O Si O O O Si O Si O O O Si O O O O O O O O Si Si Si Si O Si O O O O Si O O Si O Si O Si O O O Si Si Hf O O Hf Hf O O O O Hf O O O O O Hf O Hf O O O O Hf O O Hf O Hf O Hf O O O O O O Hf O O O O Hf Hf Hf O Hf O O Hf O O O Hf O Hf O O O Hf Hf O O Hf O Hf O O O Hf O Hf O Nb O Sc O O O Sc O O O Sc O O O Sc Sc O O O O Sc Nb", "tags": "0010101011011011001010000001111001010101011010001010001011110011101010112121222212122121111211212112121222112222121121221121221221221121111212111111111111111111111111", "positions_angstrom": [[5.346, 7.885, 5.506], [6.791, 5.822, 5.907], [5.853, 0.209, 9.971], [0.037, 2.566, 6.722], [8.603, 5.869, 12.211], [3.437, 4.273, 8.141], [6.959, 3.867, 12.287], [1.665, 0.792, 5.754], [3.627, 9.015, 11.176], [7.263, 2.258, 10.183], [1.586, 2.216, 6.516], [7.341, 5.112, 9.956], [10.247, 10.458, 12.37], [2.336, 8.826, 7.252], [7.342, 0.758, 9.531], [1.807, 3.489, 9.975], [7.77, 0.373, 6.355], [4.191, 5.452, 5.882], [6.048, 6.304, 11.869], [1.474, 7.513, 7.729], [5.332, 1.859, 11.965], [8.383, 5.905, 6.176], [7.542, 0.557, 7.95], [5.347, 9.317, 7.702], [9.937, 8.491, 5.966], [5.214, 8.133, 8.817], [2.143, 9.734, 5.891], [9.306, 7.326, 16.57], [4.922, 8.62, 12.072], [3.878, 8.371, 9.708], [10.034, 0.392, 10.818], [5.153, 6.782, 7.902], [8.458, 3.424, 8.041], [2.602, 2.809, 14.497], [2.932, 2.97, 8.956], [3.498, 0.123, 11.112], [5.375, 6.476, 6.305], [7.693, 8.311, 12.188], [8.534, 5.994, 7.801], [2.097, 8.509, 11.6], [9.028, 3.075, 6.543], [7.86, 1.389, 12.562], [9.87, 4.544, 9.848], [8.937, 9.77, 6.056], [10.114, 7.756, 11.147], [9.098, 7.178, 5.429], [3.725, 9.862, 5.45], [1.899, 6.135, 6.949], [8.583, -0.013, 10.218], [8.52, 4.809, 8.912], [6.265, 7.876, 11.528], [2.922, 4.879, 6.71], [5.168, 9.394, 6.074], [10.449, 7.977, 7.42], [6.766, 2.165, 16.375], [0.84, 8.941, 5.187], [6.412, 8.032, 9.905], [10.312, 1.969, 10.586], [7.977, 1.771, 15.466], [0.35, 3.512, 10.676], [6.382, 10.398, 5.641], [2.355, 1.893, 7.902], [0.9, 8.39, 10.428], [4.161, 2.269, 9.694], [6.883, 2.338, 11.793], [8.192, 1.866, 5.847], [4.695, 1.127, 10.683], [2.261, 3.598, 5.918], [1.464, 7.363, 9.329], [8.988, 4.465, 5.692], [9.051, 7.417, 12.32], [7.236, 5.252, 11.567], [3.797, 2.388, 23.328], [6.515, 9.329, 18.086], [2.508, 4.141, 23.698], [5.319, 0.541, 18.428], [1.131, 4.14, 22.228], [0.009, 9.391, 21.932], [7.789, 5.884, 21.737], [7.784, 9.385, 21.737], [3.895, 0.615, 19.908], [3.794, 9.388, 23.329], [2.425, 0.583, 16.369], [5.262, 5.889, 21.93], [4.948, 7.638, 23.749], [6.629, 7.695, 20.101], [2.535, 9.389, 21.745], [3.407, 2.243, 16.281], [1.591, 5.752, 17.972], [5.157, 7.737, 18.211], [10.432, 2.193, 14.198], [7.753, 7.637, 23.69], [7.692, 9.578, 14.937], [5.315, 1.339, 16.176], [1.131, 7.641, 22.23], [9.081, 9.972, 17.742], [2.503, 0.639, 23.7], [2.668, 9.455, 19.648], [3.95, 9.551, 17.961], [3.799, 5.888, 23.326], [0.593, 3.98, 12.219], [6.382, 4.14, 22.223], [3.856, 7.758, 19.785], [10.194, 7.641, 23.753], [4.95, 4.139, 23.75], [2.505, 7.641, 23.701], [1.326, 7.506, 16.273], [1.444, 4.121, 20.079], [9.042, 9.388, 23.321], [2.539, 5.892, 21.744], [0.012, 2.391, 21.932], [5.258, 9.391, 21.933], [9.596, 5.503, 18.663], [9.044, 2.39, 23.322], [2.618, 9.136, 16.254], [0.238, 7.32, 18.285], [4.945, 0.64, 23.752], [2.864, 2.495, 19.664], [7.752, 0.641, 23.686], [10.192, 0.64, 23.75], [2.764, 5.82, 19.691], [6.582, 0.633, 20.097], [7.755, 4.142, 23.699], [9.116, 7.814, 19.454], [6.375, 0.64, 22.22], [7.786, 2.398, 21.738], [7.94, 9.42, 19.574], [0.014, 5.892, 21.937], [10.196, 4.138, 23.752], [1.397, 0.711, 20.054], [1.129, 0.64, 22.228], [9.044, 5.888, 23.324], [9.641, 2.566, 18.527], [0.058, 4.357, 15.816], [6.378, 7.64, 22.22], [1.326, 7.503, 20.053], [5.299, 4.384, 18.055], [2.562, 9.202, 14.303], [4.074, 5.988, 18.117], [2.537, 2.386, 21.746], [7.882, 6.048, 19.548], [5.259, 2.391, 21.932], [8.034, 2.214, 19.629], [9.166, 0.531, 19.981], [8.98, 9.136, 16.051], [0.578, 9.908, 9.969], [0.34, 4.04, 17.907], [6.557, 6.133, 18.058], [10.383, 9.948, 15.13], [9.91, 7.618, 13.693], [0.079, 6.313, 15.201], [7.07, 1.653, 17.94], [6.506, 3.729, 16.6], [1.779, 5.564, 14.489], [0.896, 9.195, 13.472], [6.991, 4.092, 19.811], [4.115, 7.684, 16.329], [1.85, 2.588, 17.876], [2.976, 5.996, 16.212], [8.937, 0.864, 14.036], [4.431, 2.401, 18.243], [3.883, 4.237, 16.463], [4.037, 4.206, 19.856], [1.25, 9.28, 18.144], [0.1, 0.73, 18.524], [1.016, 3.624, 14.109]]}, "run_times": ["melt and quench of 2 cells with the learned potential PET-MAD, 64 runs (166 atoms): 2,977 to 4,756 s each on 4 vCPUs (AMD EPYC, Intel Xeon).", "r²SCAN relaxation, 128 runs (166 atoms): 106 to 1,069 s each on 16 vCPUs (AMD EPYC, Intel Xeon).", "HSE06 single point, 4 runs (166 atoms): 467 to 502 s each on 16 vCPUs (AMD EPYC)."]}